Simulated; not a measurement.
{"formula": "MgZrNi2Sb2", "space_group": "I-42d", "property": "Bader charges", "method": {"name": "r²SCAN, with Bader's analysis of the density", "program": "our DFT code", "known_error": "In our tests on over 100 crystals, our DFT code's and VASP's mean charges of an element differed by 0.01 e in the median, and by about 0.3 e at most, in perchlorates, where our DFT code's match a calculation with all the electrons."}, "notes": ["A Bader charge is not an oxidation state: in a salt it's usually smaller, and in an alloy it also counts how the atoms share the space.", "Our own script averages the atoms' charges, and gives any maximum of the density on a bond between two like atoms of a non-metal or metalloid to those atoms.", "The values leave out spin–orbit coupling."], "caution": "The crystal's structure or ground state is in some doubt; see the notes after the results.", "structure": {"cell": {"a": 6.079, "c": 12.156}, "sites": [["Mg", "4a", 0, 0, 0], ["Zr", "4b", 0, 0, 0.5], ["Ni", "8d", 0.261, 0.25, 0.125], ["Sb", "8c", 0, 0, 0.2457]], "relaxed_in": "r²SCAN", "starting_structure": "a calculated one from the Open Quantum Materials Database"}, "values": {"mean_charges_e": {"Mg": 1.62, "Zr": 1.56, "Ni": -0.88, "Sb": -0.71}, "mean_basin_volumes_Å3": {"Mg": 6.0, "Zr": 14.7, "Ni": 17.1, "Sb": 28.7}}, "ground_state": {"method": "r²SCAN", "program": "our DFT code", "energy_above_hull_meV_per_atom": 0, "magnetic_order": "none"}, "notes_on_the_results": {"notes": ["The remaining notes are on the crystal's structure and ground state.", "Without spin–orbit coupling, a narrow gap in r²SCAN of a compound of Sb, Te, Hg or Tl can be too wide as well as too narrow."]}, "run_times": {"this_property": ["Our DFT code, r²SCAN single point with Bader charges (12 atoms, 200 k-points): 42 s on 4 vCPUs (AMD EPYC)."]}}